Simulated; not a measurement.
{"series": "Te on Si in 4H-SiC", "what_changes": "the dopant's concentration, and with it the shape of its ordered array", "about": "These values are gathered from the members' own records, and the series may have further members that aren't given here. A pair of members is compared in the methods that have both. The methods disagree on it if two put it in opposite orders, each by more than any stated margin, and it's otherwise too close to tell if one is within that margin. Signs are counted likewise. A percentage is null where the mean size is within the margin. Agreement between methods doesn't show that they're right.", "quantities": [{"quantity": "free electrons for each dopant, with holes negative", "methods_and_checks": ["Plane-wave PAW calculations in VASP 6.6.1 (our patched build) of ordered supercells with the undoped lattice, on r²SCAN's structures (with rVV10 in a layered host), with no spin–orbit coupling. Our own script unfolds their bands onto the host's."], "members": [{"member": "0.781% of the Si sites (3.8×10²⁰ cm⁻³)", "note": "It takes the site Si 2b, beside 4 C (hexagonal). Another site or form lies close, and the other methods might prefer it. In r²SCAN, TASK and LAK other states lie between the host's edges, so the cell's own gap is narrower.", "r²SCAN": 0.0, "TASK": 0.0, "LAK": 0.0}, {"member": "1.56% of the Si sites (7.6×10²⁰ cm⁻³)", "note": "It takes the site Si 2b, beside 4 C (hexagonal). Another site or form lies close, and the other methods might prefer it. In HSE06, r²SCAN, TASK and LAK other states lie between the host's edges, so the cell's own gap is narrower.", "HSE06": 0.0, "r²SCAN": 0.0, "TASK": 0.0, "LAK": 0.0}, {"member": "2.08% of the Si sites (1.0×10²¹ cm⁻³)", "note": "It takes the site Si 2b, beside 4 C (hexagonal). Another site or form lies close, and the other methods might prefer it. In HSE06, r²SCAN, TASK and LAK a band edge isn't well defined.", "HSE06": 0.0, "r²SCAN": 0.0, "TASK": 0.0, "LAK": 0.0}, {"member": "2.78% of the Si sites (1.3×10²¹ cm⁻³)", "note": "It takes the site Si 2a, beside 4 C (quasi-cubic). It lowers its site's symmetry to the point group m. Another site or form lies close, and the other methods might prefer it. In HSE06, r²SCAN, TASK and LAK a band edge isn't well defined.", "HSE06": 0.0, "r²SCAN": 0.0, "TASK": 0.0, "LAK": 0.0}, {"member": "6.25% of the Si sites (3.0×10²¹ cm⁻³)", "note": "It takes the site Si 2a, beside 4 C (quasi-cubic). It lowers its site's symmetry to the point group m. In HSE06, r²SCAN, TASK and LAK its carriers are neither clearly free nor clearly bound. In HSE06, r²SCAN, TASK and LAK a band edge isn't well defined."}], "agreement": {"margin": 0.15, "all methods": {"on_each_member's_sign": {"agree": 0, "disagree": 0, "too_close_to_tell": 4}, "on_each_pair's_order": {"agree": 0, "disagree": 0, "too_close_to_tell": 6}}, "TASK against r²SCAN": {"on_each_member's_sign": {"agree": 0, "disagree": 0, "too_close_to_tell": 4}, "on_each_pair's_order": {"agree": 0, "disagree": 0, "too_close_to_tell": 6}, "mean_difference": 0.0, "mean_absolute_difference_as_percent_of_the_mean_size": null, "mean_absolute_difference_in_changes_between_members_as_percent_of_their_mean_size": null}, "LAK against r²SCAN": {"on_each_member's_sign": {"agree": 0, "disagree": 0, "too_close_to_tell": 4}, "on_each_pair's_order": {"agree": 0, "disagree": 0, "too_close_to_tell": 6}, "mean_difference": 0.0, "mean_absolute_difference_as_percent_of_the_mean_size": null, "mean_absolute_difference_in_changes_between_members_as_percent_of_their_mean_size": null}, "HSE06 against r²SCAN": {"on_each_member's_sign": {"agree": 0, "disagree": 0, "too_close_to_tell": 3}, "on_each_pair's_order": {"agree": 0, "disagree": 0, "too_close_to_tell": 3}, "mean_difference": 0.0, "mean_absolute_difference_as_percent_of_the_mean_size": null, "mean_absolute_difference_in_changes_between_members_as_percent_of_their_mean_size": null}}}, {"quantity": "the gap between the cell's own filled and empty bands, at the undoped lattice, in eV", "methods_and_checks": ["Plane-wave PAW calculations in VASP 6.6.1 (our patched build) of ordered supercells with the undoped lattice, on r²SCAN's structures (with rVV10 in a layered host), with no spin–orbit coupling. Our own script unfolds their bands onto the host's. It's over the k-points that were run, and counts the dopant's own bands. It's negative where they overlap, and isn't given where the carriers are clearly free or a band is partly filled."], "members": [{"member": "0.781% of the Si sites (3.8×10²⁰ cm⁻³)", "note": "It takes the site Si 2b, beside 4 C (hexagonal). Another site or form lies close, and the other methods might prefer it. In r²SCAN, TASK and LAK other states lie between the host's edges, so the cell's own gap is narrower.", "r²SCAN": 0.626, "TASK": 0.833, "LAK": 0.867}, {"member": "1.56% of the Si sites (7.6×10²⁰ cm⁻³)", "note": "It takes the site Si 2b, beside 4 C (hexagonal). Another site or form lies close, and the other methods might prefer it. In HSE06, r²SCAN, TASK and LAK other states lie between the host's edges, so the cell's own gap is narrower.", "HSE06": 1.013, "r²SCAN": 0.653, "TASK": 0.859, "LAK": 0.889}, {"member": "2.08% of the Si sites (1.0×10²¹ cm⁻³)", "note": "It takes the site Si 2b, beside 4 C (hexagonal). Another site or form lies close, and the other methods might prefer it. In HSE06, r²SCAN, TASK and LAK a band edge isn't well defined.", "HSE06": 0.988, "r²SCAN": 0.662, "TASK": 0.869, "LAK": 0.893}, {"member": "2.78% of the Si sites (1.3×10²¹ cm⁻³)", "note": "It takes the site Si 2a, beside 4 C (quasi-cubic). It lowers its site's symmetry to the point group m. Another site or form lies close, and the other methods might prefer it. In HSE06, r²SCAN, TASK and LAK a band edge isn't well defined.", "HSE06": 0.872, "r²SCAN": 0.411, "TASK": 0.613, "LAK": 0.612}, {"member": "6.25% of the Si sites (3.0×10²¹ cm⁻³)", "note": "It takes the site Si 2a, beside 4 C (quasi-cubic). It lowers its site's symmetry to the point group m. In HSE06, r²SCAN, TASK and LAK its carriers are neither clearly free nor clearly bound. In HSE06, r²SCAN, TASK and LAK a band edge isn't well defined.", "HSE06": -0.25, "TASK": -0.522, "LAK": -0.44}], "agreement": {"margin": 0.01, "all methods": {"on_each_member's_sign": {"agree": 5, "disagree": 0}, "on_each_pair's_order": {"agree": 9, "disagree": 0, "too_close_to_tell": 1}}, "LAK against TASK": {"on_each_member's_sign": {"agree": 5, "disagree": 0}, "on_each_pair's_order": {"agree": 9, "disagree": 0, "too_close_to_tell": 1}, "mean_difference": 0.0338, "mean_absolute_difference_as_percent_of_the_mean_size": 4.6, "mean_absolute_difference_in_changes_between_members_as_percent_of_their_mean_size": 5.8}, "r²SCAN against TASK": {"on_each_member's_sign": {"agree": 4, "disagree": 0}, "on_each_pair's_order": {"agree": 5, "disagree": 0, "too_close_to_tell": 1}, "mean_difference": -0.205, "mean_absolute_difference_as_percent_of_the_mean_size": 25.9, "mean_absolute_difference_in_changes_between_members_as_percent_of_their_mean_size": 2.0}, "HSE06 against TASK": {"on_each_member's_sign": {"agree": 4, "disagree": 0}, "on_each_pair's_order": {"agree": 5, "disagree": 0, "too_close_to_tell": 1}, "mean_difference": 0.201, "mean_absolute_difference_as_percent_of_the_mean_size": 28.1, "mean_absolute_difference_in_changes_between_members_as_percent_of_their_mean_size": 12.8}}}, {"quantity": "the change in the gap between the host's band edges, at the undoped lattice, in eV", "methods_and_checks": ["Plane-wave PAW calculations in VASP 6.6.1 (our patched build) of ordered supercells with the undoped lattice, on r²SCAN's structures (with rVV10 in a layered host), with no spin–orbit coupling. Our own script unfolds their bands onto the host's. None of these functionals has the carriers' dynamical screening, which narrows a real doped crystal's gap, and only the hybrid has part of their exchange. The gap's narrowing by carriers missed our check: for Si in β-Ga₂O₃ and Zn in GaAs, HSE06 gave only about 12% of that inferred from measurements, and the meta-GGAs about 5%. For 11 isovalent dopants in tetrahedral hosts and In₂O₃, HSE06's change of gap, with the lattice free, always had the measured sign, and a median error of 0.02 eV, or 18% (15 to 34% in the meta-GGAs). It missed our check on the differences between one host's dopants. The array's shape matters. For 147 dopants in two shapes of cell, scaled to one concentration, r²SCAN's change of gap differed by a median of 0.012 eV (28% of it), and for one in ten by over 0.04 eV, or more than its own size. The edges are the host's own, at Γ and at M, and each is the mean of any states that the dopant splits, at one k-point of the cell. Its own states, a split-off one or another valley may lie further into the gap."], "members": [{"member": "0.781% of the Si sites (3.8×10²⁰ cm⁻³)", "note": "It takes the site Si 2b, beside 4 C (hexagonal). Another site or form lies close, and the other methods might prefer it. In r²SCAN, TASK and LAK other states lie between the host's edges, so the cell's own gap is narrower.", "r²SCAN": 0.01, "TASK": 0.015, "LAK": 0.008}, {"member": "1.56% of the Si sites (7.6×10²⁰ cm⁻³)", "note": "It takes the site Si 2b, beside 4 C (hexagonal). Another site or form lies close, and the other methods might prefer it. In HSE06, r²SCAN, TASK and LAK other states lie between the host's edges, so the cell's own gap is narrower.", "HSE06": 0.01, "r²SCAN": 0.01, "TASK": 0.017, "LAK": 0.006}, {"member": "2.08% of the Si sites (1.0×10²¹ cm⁻³)", "note": "It takes the site Si 2b, beside 4 C (hexagonal). Another site or form lies close, and the other methods might prefer it. In HSE06, r²SCAN, TASK and LAK a band edge isn't well defined."}, {"member": "2.78% of the Si sites (1.3×10²¹ cm⁻³)", "note": "It takes the site Si 2a, beside 4 C (quasi-cubic). It lowers its site's symmetry to the point group m. Another site or form lies close, and the other methods might prefer it. In HSE06, r²SCAN, TASK and LAK a band edge isn't well defined."}, {"member": "6.25% of the Si sites (3.0×10²¹ cm⁻³)", "note": "It takes the site Si 2a, beside 4 C (quasi-cubic). It lowers its site's symmetry to the point group m. In HSE06, r²SCAN, TASK and LAK its carriers are neither clearly free nor clearly bound. In HSE06, r²SCAN, TASK and LAK a band edge isn't well defined."}], "agreement": {"margin": 0.01, "all methods": {"on_each_member's_sign": {"agree": 0, "disagree": 0, "too_close_to_tell": 2}, "on_each_pair's_order": {"agree": 0, "disagree": 0, "too_close_to_tell": 1}}, "TASK against r²SCAN": {"on_each_member's_sign": {"agree": 0, "disagree": 0, "too_close_to_tell": 2}, "on_each_pair's_order": {"agree": 0, "disagree": 0, "too_close_to_tell": 1}, "mean_difference": 0.006, "mean_absolute_difference_as_percent_of_the_mean_size": null, "mean_absolute_difference_in_changes_between_members_as_percent_of_their_mean_size": null}, "LAK against r²SCAN": {"on_each_member's_sign": {"agree": 0, "disagree": 0, "too_close_to_tell": 2}, "on_each_pair's_order": {"agree": 0, "disagree": 0, "too_close_to_tell": 1}, "mean_difference": -0.003, "mean_absolute_difference_as_percent_of_the_mean_size": null, "mean_absolute_difference_in_changes_between_members_as_percent_of_their_mean_size": null}}}, {"quantity": "the change in the gap once the lattice is free, in eV", "methods_and_checks": ["Plane-wave PAW calculations in VASP 6.6.1 (our patched build) of ordered supercells with the undoped lattice, on r²SCAN's structures (with rVV10 in a layered host), with no spin–orbit coupling. Our own script unfolds their bands onto the host's. None of these functionals has the carriers' dynamical screening, which narrows a real doped crystal's gap, and only the hybrid has part of their exchange. The gap's narrowing by carriers missed our check: for Si in β-Ga₂O₃ and Zn in GaAs, HSE06 gave only about 12% of that inferred from measurements, and the meta-GGAs about 5%. For 11 isovalent dopants in tetrahedral hosts and In₂O₃, HSE06's change of gap, with the lattice free, always had the measured sign, and a median error of 0.02 eV, or 18% (15 to 34% in the meta-GGAs). It missed our check on the differences between one host's dopants. The array's shape matters. For 147 dopants in two shapes of cell, scaled to one concentration, r²SCAN's change of gap differed by a median of 0.012 eV (28% of it), and for one in ten by over 0.04 eV, or more than its own size. The edges are the host's own, at Γ and at M, and each is the mean of any states that the dopant splits, at one k-point of the cell. Its own states, a split-off one or another valley may lie further into the gap. To that is added the undoped host's change of gap, in r²SCAN, under the strain that would free the doped cell."], "members": [{"member": "0.781% of the Si sites (3.8×10²⁰ cm⁻³)", "note": "It takes the site Si 2b, beside 4 C (hexagonal). Another site or form lies close, and the other methods might prefer it. In r²SCAN, TASK and LAK other states lie between the host's edges, so the cell's own gap is narrower.", "r²SCAN": 0.018, "TASK": 0.023, "LAK": 0.016}, {"member": "1.56% of the Si sites (7.6×10²⁰ cm⁻³)", "note": "It takes the site Si 2b, beside 4 C (hexagonal). Another site or form lies close, and the other methods might prefer it. In HSE06, r²SCAN, TASK and LAK other states lie between the host's edges, so the cell's own gap is narrower.", "HSE06": 0.026, "r²SCAN": 0.026, "TASK": 0.033, "LAK": 0.022}, {"member": "2.08% of the Si sites (1.0×10²¹ cm⁻³)", "note": "It takes the site Si 2b, beside 4 C (hexagonal). Another site or form lies close, and the other methods might prefer it. In HSE06, r²SCAN, TASK and LAK a band edge isn't well defined."}, {"member": "2.78% of the Si sites (1.3×10²¹ cm⁻³)", "note": "It takes the site Si 2a, beside 4 C (quasi-cubic). It lowers its site's symmetry to the point group m. Another site or form lies close, and the other methods might prefer it. In HSE06, r²SCAN, TASK and LAK a band edge isn't well defined."}, {"member": "6.25% of the Si sites (3.0×10²¹ cm⁻³)", "note": "It takes the site Si 2a, beside 4 C (quasi-cubic). It lowers its site's symmetry to the point group m. In HSE06, r²SCAN, TASK and LAK its carriers are neither clearly free nor clearly bound. In HSE06, r²SCAN, TASK and LAK a band edge isn't well defined."}], "agreement": {"margin": 0.01, "all methods": {"on_each_member's_sign": {"agree": 2, "disagree": 0}, "on_each_pair's_order": {"agree": 0, "disagree": 0, "too_close_to_tell": 1}}, "TASK against r²SCAN": {"on_each_member's_sign": {"agree": 2, "disagree": 0}, "on_each_pair's_order": {"agree": 0, "disagree": 0, "too_close_to_tell": 1}, "mean_difference": 0.006, "mean_absolute_difference_as_percent_of_the_mean_size": 27.3, "mean_absolute_difference_in_changes_between_members_as_percent_of_their_mean_size": null}, "LAK against r²SCAN": {"on_each_member's_sign": {"agree": 2, "disagree": 0}, "on_each_pair's_order": {"agree": 0, "disagree": 0, "too_close_to_tell": 1}, "mean_difference": -0.003, "mean_absolute_difference_as_percent_of_the_mean_size": 13.6, "mean_absolute_difference_in_changes_between_members_as_percent_of_their_mean_size": null}}}, {"quantity": "the lattice's mean linear strain over the dopants' density, in Å³", "methods_and_checks": ["r²SCAN in VASP 6.6.1 (our patched build): the stress of an ordered supercell, relaxed at the undoped lattice, over the host's stiffness. Against measured lattices, for 17 dopants in Si, Ge, diamond, GaAs, GaSb and two oxides, the median error in the strain over the dopants' density was 0.25 Å³, or 9%, with every sign right, which passed our check. In those oxides, Nb's in SrTiO₃ was 1% too large, and Sn's in In₂O₃ 37% too small. It has no layered host."], "members": [{"member": "0.781% of the Si sites (3.8×10²⁰ cm⁻³)", "note": "It takes the site Si 2b, beside 4 C (hexagonal). Another site or form lies close, and the other methods might prefer it. In r²SCAN, TASK and LAK other states lie between the host's edges, so the cell's own gap is narrower.", "r²SCAN": 3.73}, {"member": "1.56% of the Si sites (7.6×10²⁰ cm⁻³)", "note": "It takes the site Si 2b, beside 4 C (hexagonal). Another site or form lies close, and the other methods might prefer it. In HSE06, r²SCAN, TASK and LAK other states lie between the host's edges, so the cell's own gap is narrower.", "r²SCAN": 3.74}, {"member": "2.08% of the Si sites (1.0×10²¹ cm⁻³)", "note": "It takes the site Si 2b, beside 4 C (hexagonal). Another site or form lies close, and the other methods might prefer it. In HSE06, r²SCAN, TASK and LAK a band edge isn't well defined.", "r²SCAN": 3.74}, {"member": "2.78% of the Si sites (1.3×10²¹ cm⁻³)", "note": "It takes the site Si 2a, beside 4 C (quasi-cubic). It lowers its site's symmetry to the point group m. Another site or form lies close, and the other methods might prefer it. In HSE06, r²SCAN, TASK and LAK a band edge isn't well defined.", "r²SCAN": 3.67}, {"member": "6.25% of the Si sites (3.0×10²¹ cm⁻³)", "note": "It takes the site Si 2a, beside 4 C (quasi-cubic). It lowers its site's symmetry to the point group m. In HSE06, r²SCAN, TASK and LAK its carriers are neither clearly free nor clearly bound. In HSE06, r²SCAN, TASK and LAK a band edge isn't well defined.", "r²SCAN": 3.82}]}]}